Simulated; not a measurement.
{"formula": "Ni4GeSb", "space_group": "Cmcm", "property": "Mössbauer parameters", "of": {"nucleus": "121Sb"}, "method": {"name": "r²SCAN", "program": "dft", "known_error": "In our tests its isomer shifts missed 16 measured ones by 0.5 mm/s on average, and its quadrupole couplings missed 83 measured ones of various elements, three of them Sb's, by 10% in the median."}, "notes": ["The parameters are for atoms at rest. Velocities are for the γ ray of 37.13 keV. The coupling is eQVzz, for the ground level's tabulated quadrupole moment Q of −543 mb (Stone, IAEA, INDC(NDS)-0833, 2021).", "The isomer shift is against InSb, from the density at the nucleus by a straight line that is fitted to the measured shifts of 16 sites. In our tests that line put InSb itself at +0.47 mm/s, and not at zero. How well it ranks similar crystals hasn't been tested.", "Spin–orbit coupling is left out, which can move the gradients at and beside Sb. In our tests it moved some heavy elements' by next to nothing, and Bi's in Bi₂Se₃ by over half."], "structure": {"cell": {"a": 3.693, "b": 16.599, "c": 5.108}, "sites": [["Ni", "4a", 0, 0, 0], ["Ni", "4c", 0, 0.4226, 0.25], ["Ni", "8f", 0, 0.1581, 0.5108], ["Ge", "4c", 0, 0.2753, 0.25], ["Sb", "4c", 0, 0.5823, 0.25]], "relaxed_in": "r²SCAN", "starting_structure": "a calculated one from the Alexandria database"}, "values": {"sites": {"Sb": {"isomer_shift_mm_per_s": 2.42, "quadrupole_coupling_mm_per_s": -2.28, "Vzz_1e21_V_per_m2": 5.2, "asymmetry": 0.06, "Vzz_axis": "along b (towards a neighbouring Ni)"}}}, "ground_state": {"method": "r²SCAN", "program": "dft", "energy_above_hull_meV_per_atom": 87, "magnetic_order": "none"}, "notes_on_the_results": {"notes": ["By Löwdin's projections, Sb's valence shell holds 1.63 s and 3.56 p electrons, of which the p orbital along the axis of Vzz holds 1.15 electrons, and the two across it 1.20 each on average. These counts move charge from anions to cations, so they compare only between sites with like neighbours, and to about 0.03 electron. In our tests an imbalance of under 0.2 electron followed the gradient poorly. In a few test crystals an s electron was worth about −19 mm/s of shift, and a p electron +1."]}, "run_times": {"this_property": ["r²SCAN single point with electric field gradients (12 atoms, 1,280 k-points): 33 s on 16 vCPUs (Intel Xeon).", "r²SCAN single point with electric field gradients (12 atoms, 560 k-points): 73 s on 4 vCPUs (Intel Xeon).", "r²SCAN single point (12 atoms, 560 k-points): 2.1 min on 4 vCPUs (Intel Xeon).", "Together these used 22 vCPU-minutes."]}}